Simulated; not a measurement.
{"material": "amorphous Ge₇₉Bi₂₁ oxide", "nominal_atomic_percent": {"Bi": 7.25, "Ge": 27.29, "O": 65.46}, "how_its_cells_were_made": "The learned potential PET-MAD-S 1.6 cooled 6 melts of about 100 atoms (starting temperature 3300 to 3600 K) at 74 to 80 K/ps, with its pressure corrected to DFT's, to 45% of their starting temperature, and then to 300 K in a few ps. VASP, in r²SCAN+rVV10 without spin, then relaxed each glass's atoms and volume at 0 K. Springs kept the hot anions from pairing. So fast a quench leaves more disorder than a real glass has, and the composition may really crystallise or unmix.", "cell": "Number 2 of 6. One cell's values scatter about the glass's.", "atoms_in_the_cell": {"Bi": 6, "Ge": 27, "O": 63}, "structure": {"method": "A learned potential's quench, last relaxed in r²SCAN+rVV10 by our DFT code.", "cubic_cell_side_angstrom": 11.368, "positions_angstrom": {"Bi": [[0.76, 10.07, 2.68], [3.6, 10.99, 7.72], [6.79, 5.16, 0.77], [2.7, 1.38, 11.35], [0.02, 7.73, 7.11], [9.27, 5.48, 9.22]], "Ge": [[0.44, 5.85, 2.65], [0.0, 11.13, 5.7], [2.65, 6.26, 0.43], [5.05, 3.3, 7.43], [8.21, 11.03, 5.45], [2.04, 4.22, 7.6], [6.47, 8.01, 2.99], [3.19, 6.65, 3.34], [8.22, 3.48, 3.59], [9.01, 2.17, 9.84], [2.7, 9.24, 10.37], [3.69, 3.86, 1.94], [3.22, 6.99, 8.48], [11.18, 2.09, 7.41], [8.34, 0.45, 2.51], [0.35, 4.16, 5.12], [9.18, 5.44, 5.9], [5.98, 1.81, 4.91], [5.46, 1.39, 1.71], [4.11, 9.8, 1.69], [10.99, 8.98, 10.63], [6.09, 6.1, 8.12], [9.22, 7.34, 1.55], [7.82, 7.92, 5.99], [10.69, 0.38, 0.3], [4.83, 8.12, 5.86], [6.05, 1.27, 9.69]], "O": [[4.11, 9.22, 0.04], [1.03, 5.79, 0.99], [9.69, 1.86, 8.26], [5.34, 11.32, 8.81], [6.11, 2.71, 8.67], [3.34, 7.26, 1.69], [6.75, 3.34, 4.55], [10.83, 8.03, 9.22], [7.32, 6.17, 9.31], [4.58, 9.76, 6.32], [0.7, 0.57, 7.15], [3.63, 4.81, 0.41], [0.83, 0.12, 4.22], [6.32, 7.52, 7.01], [8.86, 1.87, 3.37], [2.63, 2.53, 1.82], [10.24, 6.55, 2.74], [6.45, 8.41, 4.76], [7.08, 0.8, 1.36], [3.66, 7.08, 6.73], [11.01, 5.63, 5.88], [0.94, 0.31, 1.06], [4.71, 6.35, 9.15], [4.07, 0.23, 1.38], [9.28, 7.23, 6.99], [0.52, 4.26, 3.38], [5.66, 9.42, 2.31], [0.73, 3.28, 8.34], [9.75, 0.39, 5.8], [2.65, 10.97, 9.88], [8.46, 3.77, 10.18], [8.53, 6.35, 0.31], [2.9, 8.8, 8.61], [4.25, 7.63, 4.24], [0.05, 9.4, 5.84], [8.07, 6.47, 4.99], [2.62, 7.18, 10.34], [6.05, 6.47, 2.32], [3.48, 3.44, 8.21], [2.78, 9.71, 2.79], [3.49, 4.92, 3.32], [7.74, 0.98, 10.03], [8.26, 9.56, 6.38], [1.24, 9.09, 11.34], [11.09, 2.67, 5.77], [8.06, 10.63, 3.75], [10.52, 10.65, 10.33], [5.41, 1.0, 3.49], [6.96, 0.77, 5.93], [4.72, 2.22, 6.08], [10.29, 1.94, 11.05], [8.15, 8.29, 2.52], [8.12, 4.24, 2.06], [9.74, 11.2, 1.67], [1.97, 4.23, 5.86], [8.75, 4.6, 7.35], [5.33, 3.19, 1.93], [1.87, 5.83, 8.27], [9.4, 4.23, 4.6], [5.13, 1.74, 11.13], [5.73, 4.83, 6.96], [10.23, 8.51, 0.75], [1.47, 6.88, 3.68]]}}, "density": {"method": "The volume that VASP's r²SCAN+rVV10 gave after the learned potential's quench.", "known_error": "It was 4% from the measured density (root mean square) in 45 oxide glasses and dense films.", "g_per_cm3": 4.77}, "thermal_conductivity": {"method": "Calculated by the harmonic theory of Allen and Feldman, in r²SCAN+rVV10 without spin, by our plane-wave PAW DFT code. That relaxed the cell's atoms again at its volume, to 0.003 eV/Å, and found its force constants by perturbation theory, at 500 eV and Γ. They were interpolated to 4×4×4 wavevectors, with the long-ranged forces of the Born charges. A mode's diffusivity sums its couplings to the others by the heat flux, and we gave that sum's delta function a Gaussian's standard deviation of 1.1 meV, which is four spacings of the lower half of the modes. The modes have Bose–Einstein statistics, and the structure is frozen at every temperature. Anharmonicity, the long free paths of sound waves, any electrons' heat and a film's interfaces are left out.", "known_error": "It usually reads low, and it failed its check on films. For about 55 bulk oxide glasses at room temperature, it gave a median 0.8 of the measured value, and 0.65 to 1.1 for eight in ten. About a quarter of those were measured as diffusivities, which we multiplied by our own heat capacities. For 19 oxide and nitride films the median was 0.8 too, but that range was 0.5 to 1.6, and it predicted the changes between one laboratory's films no better than assuming none. In–Zn and In–Ga–Zn oxides read 0.45 to 0.75, and no oxide of Hf or Zr could be checked. Other temperatures are nearly unchecked, and the cold values can be much lower still, as Si₃N₄'s was at 100 K.", "at_300_k_w_per_m_k": 0.493, "along_x_y_and_z_at_300_k_w_per_m_k": [0.498, 0.507, 0.475], "by_temperature_w_per_m_k": {"100 K": 0.304, "150 K": 0.383, "200 K": 0.433, "250 K": 0.468, "300 K": 0.493, "400 K": 0.527, "500 K": 0.548, "600 K": 0.56}}, "dielectric_response": {"method": "Perturbation theory in r²SCAN+rVV10 by our DFT code, on a shifted 2×2×2 mesh, with the ions' part from the harmonic modes at Γ. One soft mode can dominate that part in a cell.", "known_error": "These weren't themselves checked against measurements. In 356 oxide cells both constants were a median 2% above those of a method in VASP, whose static constant erred by about 25% against measured oxides. That one was 1.6 to 1.8 times too high for five of nine films with much La or Zr, and only 0.4 to 0.6 of the four highest measured constants, those of Nb₂O₅, SrTa₂O₆, LaLuO₃ and a bismuth borate.", "electronic_dielectric_constant": 3.15, "static_dielectric_constant": 8.4, "mean_born_charges_e": {"Bi": 3.61, "Ge": 3.47, "O": -1.83}}, "run_times": ["r²SCAN+rVV10 relaxation, perturbation theory with a field and Allen–Feldman sums in our DFT code (96 atoms): 546 s on 16 vCPUs (AMD EPYC)."]}